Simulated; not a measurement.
{"formula": "BiRhTeO6", "space_group": "P-31c", "property": "Seebeck coefficient against doping and temperature", "of": {"carriers": "holes"}, "method": {"name": "Boltzmann equation at a constant relaxation time, on r²SCAN's bands with spin–orbit coupling", "program": "The DFT code and BoltzTraP2 26.3.1", "known_error": "In our only tests with gaps over 1 eV in r²SCAN, on three oxides and TiCoSb, whose gaps reach 2.2 eV, it fell short of all 14 measured coefficients, typically by a third."}, "notes": ["BoltzTraP2 interpolated the bands from 102 k-points that symmetry leaves distinct, and misses further points near the edges by about 1 meV.", "Each mass is that of one parabolic band with as many holes and the same conductivity or Seebeck coefficient. Those are of the holes alone, and count the undoped crystal's own among them.", "The values without an axis are for grains of all orientations side by side.", "While one sign of carrier conducts, the coefficient depends on how the relaxation time changes with energy, and not on its length. The second set of values has scattering in proportion to the density of states, which in doped crystals missed measurements by more, nearly always falling short, and sometimes had the wrong sign.", "Doping only moves the Fermi level in the static crystal's bands, which is crude at 10²¹ per cm³. Phonon drag and polarons are left out, and whether the crystal can be so doped or so heated isn't calculated.", "The remaining notes are on the crystal's structure and ground state.", "In our tests on compounds of Rh, Ir, Pd, Pt or Au with oxygen or a halogen, the gap in r²SCAN was typically 30 to 50% narrower than HSE06's, which may itself be too wide.", "With spin–orbit coupling a gap in r²SCAN is usually too narrow, so it needn't be nearer the real one than the gap without."], "caution": "Some of these results are doubtful; see the notes after them.", "structure": {"cell": {"a": 5.24, "c": 9.946}, "sites": [["Bi", "2b", 0, 0, 0], ["Rh", "2c", "1/3", "2/3", 0.25], ["Te", "2d", "2/3", "1/3", 0.25], ["O", "12i", 0.012, 0.3706, 0.6414]], "relaxed_in": "r²SCAN", "starting_structure": "a calculated one from the Alexandria database"}, "values": {"net_doping_per_cm3": [1e+18, 1e+19, 1e+20, 1e+21], "seebeck_coefficient_microvolt_per_K": {"300 K": [647, 449, 256, 92], "600 K": [729, 530, 333, 144], "900 K": [440, 573, 380, 188]}, "seebeck_coefficient_with_scattering_by_density_of_states_microvolt_per_K": {"300 K": [583, 386, 195, 44], "600 K": [672, 474, 278, 95], "900 K": [173, 516, 328, 136]}, "seebeck_coefficient_by_axis_microvolt_per_K": {"a": {"300 K": [656, 458, 265, 106], "600 K": [749, 550, 353, 167], "900 K": [480, 596, 403, 210]}, "c": {"300 K": [638, 440, 246, 74], "600 K": [704, 506, 308, 110], "900 K": [378, 537, 344, 145]}}, "conductivity_over_relaxation_time_1e18_per_ohm_m_s": {"300 K": [0.014, 0.14, 1.3, 11], "600 K": [0.01, 0.1, 0.99, 8.4], "900 K": [0.0098, 0.074, 0.72, 6.4]}, "conductivity_over_relaxation_time_by_axis_1e18_per_ohm_m_s": {"a": {"300 K": [0.01, 0.1, 0.99, 9.0], "600 K": [0.0084, 0.084, 0.83, 7.6], "900 K": [0.0089, 0.068, 0.67, 6.2]}, "c": {"300 K": [0.021, 0.21, 2.0, 15], "600 K": [0.014, 0.13, 1.3, 10], "900 K": [0.012, 0.085, 0.83, 6.7]}}, "undoped_seebeck_coefficient_microvolt_per_K": {"600 K": -552, "900 K": -425}, "undoped_seebeck_coefficient_with_scattering_by_density_of_states_microvolt_per_K": {"600 K": -790, "900 K": -578}, "undoped_seebeck_coefficient_by_axis_microvolt_per_K": {"a": {"600 K": -561, "900 K": -394}, "c": {"600 K": -541, "900 K": -469}}, "undoped_conductivity_over_relaxation_time_1e18_per_ohm_m_s": {"600 K": 0.00011, "900 K": 0.0092}, "undoped_conductivity_over_relaxation_time_by_axis_1e18_per_ohm_m_s": {"a": {"600 K": 9.2e-05, "900 K": 0.0079}, "c": {"600 K": 0.00014, "900 K": 0.012}}, "undoped_carriers_of_each_sign_per_cm3": {"600 K": 2800000000000000.0, "900 K": 2.9e+17}, "fermi_level_below_the_valence_band_top_eV": {"300 K": [-0.13, -0.07, -0.01, 0.09], "600 K": [-0.32, -0.21, -0.08, 0.06], "900 K": [-0.54, -0.37, -0.19, 0.01]}, "conductivity_mass_in_electron_masses": {"300 K": [2.1, 2.1, 2.1, 2.5], "600 K": [2.8, 2.8, 2.8, 3.4], "900 K": [3.8, 3.8, 3.9, 4.4]}, "seebeck_mass_in_electron_masses": {"300 K": [3.3, 3.3, 3.3, 3.3], "600 K": [3.1, 3.1, 3.1, 2.9], "900 K": [3.0, 3.0, 3.0, 2.9]}, "highest_power_factor_over_relaxation_time_1e10_W_per_m_K2_s": {"300 K": 11, "600 K": 18, "900 K": 22}, "doping_at_that_power_factor_per_cm3": {"300 K": 4e+20, "600 K": 6e+20, "900 K": 1e+21}, "seebeck_coefficient_at_that_power_factor_microvolt_per_K": {"300 K": 149, "600 K": 180, "900 K": 188}, "gap_of_these_bands_eV": 1.22}, "ground_state": {"method": "r²SCAN", "program": "dft", "energy_above_hull_meV_per_atom": 0, "magnetic_order": "none"}, "notes_on_the_results": {"notes": ["The undoped crystal's own electrons and holes change the coefficient by 10 μV/K or more up to 10¹⁸ per cm³ at 900 K, and the second set's often at heavier doping and lower temperature too. Those values hang on the gap, and on giving electrons and holes the same relaxation time. r²SCAN usually makes a gap too narrow. HSE06 gives these bands a gap of 2.36 eV.", "The bands have a gap of 1.22 eV, against a gap of 1.40 eV without spin–orbit coupling.", "Within 0.3 eV of their top, the valence bands have maxima at a point near k = (0.67, −0.33, 0.25) (2 valleys). Here k is in the reciprocal axes of the conventional cell. Valleys with a barrier of under 15 meV between them count as one.", "The undoped values hang on the gap, and the coefficient above all on the assumption that electrons and holes have the same relaxation time. At 600 K they hold only for a perfect crystal, since a real one's defects can outnumber so few carriers. At 600 K the coefficient can be tens of μV/K off, since the sums count no state over 18 kT from the Fermi level. At 300 K the gap is too wide for the sums to give them.", "The highest power factor is sought among the dopings of 10¹⁷ to 10²¹ per cm³ that give the coefficient the carriers' own sign, and leave the Fermi level within 0.5 eV of the gap. At 900 K it is still rising at one of those limits."]}, "run_times": {"this_property": ["r²SCAN+SOC single point with band energies, 2 runs (18 atoms, 48 k-points): 17 s (bands at 28 k-points) and 37 s (bands at 106 k-points) on 16 vCPUs.", "BoltzTraP2, band interpolation and Boltzmann transport (18 atoms, 8 bands, 102 irreducible k-points): 4 s on 4 vCPUs (Intel Xeon).", "BoltzTraP2, band interpolation and search for valleys (18 atoms, 8 bands, 102 irreducible k-points): 2 s on 4 vCPUs (Intel Xeon).", "Together these used 15 vCPU-minutes."]}}